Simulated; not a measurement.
{"formula": "WRh3", "space_group": "P6_3/mmc", "property": "vacancy", "of": {"defect": "Rh vacancy", "charge": 0}, "method": {"name": "r²SCAN supercell, relaxed in a fixed cell", "program": "dft", "known_error": "In 25 pure metals the vacancy's energy was 0.3 eV from the measured one on average and up to 1.1 eV off; no alloy or metallic compound was checked, and of magnetic compounds only two oxides, whose O vacancies were 0.3 and 0.9 eV too high."}, "notes": ["It is in a supercell of 48 atoms that repeats every 9.5 Å.", "In the compound the chemical potential of Rh is at most its element's, and wherever it is lower, the vacancy costs less by as much.", "The values leave out spin–orbit coupling."], "caution": "The crystal's structure or ground state is in some doubt; see the notes after the results.", "values": {"formation_energy_with_its_atom_put_in_its_element_eV": 2.46, "the_same_with_no_atom_moved_eV": 2.69, "element_as": "fcc Rh (space group Fm-3m)", "change_of_net_moment_muB": 0.0}, "structure": {"cell": {"a": 5.467, "c": 4.34}, "sites": [["W", "2c", "1/3", "2/3", 0.25], ["Rh", "6h", 0.833, 0.666, 0.25]], "relaxed_in": "r²SCAN", "starting_structure": "a measured one from the Crystallography Open Database"}, "ground_state": {"method": "r²SCAN", "program": "dft", "energy_above_hull_meV_per_atom": 0, "magnetic_order": "none"}, "notes_on_the_results": {"notes": ["Relaxing moves the nearest atoms: 4 W by 0.06 Å inwards on average; 8 Rh by 0.04 Å inwards on average.", "A learned potential (PET-OMat) gave DFT its first guess, and found no other low minimum by pushing the atoms around this vacancy.", "The remaining notes are on the crystal's structure and ground state.", "Learned potentials relaxed some other structures of this formula and put them higher, and DFT didn't calculate them, so one may still be lower."]}, "run_times": {"this_property": ["The learned potential PET-OMat, relaxations of a supercell with a vacancy (47 atoms, 1 defect position): 21 s on 16 vCPUs (AMD EPYC).", "r²SCAN relaxation in a fixed cell, 2 runs (25 k-points, 4 steps): 2.5 min (48 atoms) and 2.5 min (47 atoms) on 16 vCPUs (AMD EPYC).", "r²SCAN single point, 4 runs (47 atoms): from 35 s (25 k-points) to 6.0 min (6×6×6 k-mesh) on 16 vCPUs (AMD EPYC), summing to 11 min.", "r²SCAN single point, 2 runs (8 atoms): 3 s (150 k-points) and 17 s (1,296 k-points) on 4 vCPUs (AMD EPYC).", "Together these used 4.5 vCPU-hours.", "Its runs, timed or not, include those on the perfect crystal, but not any shared ones behind its element's energy."]}}